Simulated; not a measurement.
{"formula": "Li2CoRh2O6", "space_group": "C2/m", "property": "refractive index and optical absorption", "method": {"name": "r²SCAN+U by independent particles, moved to HSE06's gap, without excitons, local fields, phonons or spin–orbit coupling", "program": "dft", "known_error": "In our test on pyrite, in which so large a shift was set by d levels, this method put the edge of absorption over 1 eV too high."}, "notes": ["The onsets share the error of HSE06's gap. In our one test on a magnet of a 4d or 5d metal HSE06's gap was about 2 eV wider than the measured one, and in 44 magnetic insulators of 3d metals it missed by 0.7 eV on average.", "The remaining notes are on the crystal's structure and ground state.", "r²SCAN+U can choose the wrong magnetic order, or give one to a crystal that really has none."], "caution": "Some of these results are doubtful; see the notes after them.", "structure": {"cell": {"a": 5.207, "b": 8.558, "c": 5.079, "beta": 108.67}, "sites": [["Li", "4g", 0, 0.1659, 0], ["Co", "2c", 0, 0, 0.5], ["Rh", "4h", 0, 0.342, 0.5], ["O", "4i", 0.2266, 0, 0.2715], ["O", "8j", 0.2257, 0.1662, 0.7114]], "relaxed_in": "r²SCAN+U (U = 2.3 eV on Co)", "starting_structure": "a calculated one from the Alexandria database"}, "values": {"refractive_index_at_long_wavelengths": 2.64, "electronic_permittivity": 6.95, "refractive_index_at_589_nm": 2.78, "refractive_index_at_589_nm_by_polarisation": {"perpendicular to the ab plane": 2.18, "along a": 2.65, "along b": 3.38}, "birefringence_at_long_wavelengths": 0.807, "birefringence_at_589_nm": 1.201, "abbe_number": null, "onset_of_direct_absorption_at_1_per_μm_eV": 1.74, "onset_above_band_gap_eV": 0.08, "onset_of_direct_absorption_at_10_per_μm_eV": 1.76, "direct_absorption_at_589_nm_per_μm": 3.7, "efficiency_of_an_ideal_solar_cell_0.5_μm_thick_by_direct_absorption_percent": 26.7}, "ground_state": {"method": "r²SCAN+U", "program": "dft", "energy_above_hull_meV_per_atom": 49, "magnetic_order": "antiferromagnetic", "kind_of_order_is_decided_in_this_method": false}, "notes_on_the_results": {"notes": ["The shift to HSE06's gap, of 1.08 eV, is probably set by d or f levels. It would then be false for the other transitions, and this spectrum far from the real one.", "Every transition is moved up by 1.08 eV, which makes the least direct gap 1.74 eV, as in HSE06. The band gap in HSE06 is 1.66 eV, and without phonons nothing is absorbed between the two.", "The transition across r²SCAN+U's least direct gap is weak: its Kane energy 2|p|²/m is 0.04 eV, as a mean over polarisations. No transition at that point up to 3.0 eV higher has a mean Kane energy of 1 eV. But absorption is strong just above that gap, so the transition across the least direct gap doesn't describe the edge.", "The polarisations' onsets lie close together: their spread, from where one reaches 1 per μm to where all do, is 0.05 eV.", "Up to 9 eV, the mean ε₂, smoothed by 0.1 eV, has 7 peaks, of which the lowest in energy and the most prominent are 4.3 at 1.9 eV, 3.3 at 2.9 eV, 9.0 at 5.7 eV and 7.6 at 7.4 eV.", "Light of 589 nm lies above the direct gap, so the index there is the real part of a complex one, which we haven't tested and which can change fast with the wavelength. The mean index doesn't rise from 656 nm to 486, where it is 2.70 and 2.47, so it has no Abbe number.", "Sunlight (AM1.5G) offers 23.7 mA/cm² above the band gap of 1.66 eV, of which a film 500 nm thick on a mirror, with no reflection at its front, absorbs 21.3 by direct transitions. With only the radiative loss of a perfect absorber with that gap, a film's efficiency would be 26.7%. That is as uncertain as the absorption near the edge.", "The shift exceeds the gap that it corrects, so the strength of the absorption near the edge is uncertain. Where that absorption is strong, the index is uncertain too, even at long wavelengths. In a magnet one shift for all transitions is crude, and those within an ion's own shell, which colour many such crystals, are missing.", "HSE06 can hold up moments and open a false gap in a compound of a 4d or 5d metal that is really a metal, as many ruthenates and molybdates are.", "If this gap lies between the filled and the empty d levels of Co, HSE06 may overstate it, since in pyrite it sets such levels over 1 eV farther apart than GW does (Zhang and Jiang, 2021, Front. Chem. 9, 747972). The onsets would then be too high, and the index too low.", "The remaining notes are on the crystal's structure and ground state.", "The magnetic order is undecided, since the lowest states are too close to rank with confidence.", "The gap depends on the order: in r²SCAN+U and on the same k-points, another state, with a net moment of 1.0 μB per formula unit, has a gap that is 0.09 eV narrower.", "The crystal has moments on Rh, which has no U, and in our tests on such compounds the gap in r²SCAN+U was typically a third of HSE06's.", "The ground state leaves out spin–orbit coupling, which is strong on Rh, and can change or remove the moments, and with them the order and any gap."]}, "run_times": {"this_property": ["HSE06 single point with band energies (22 atoms, 32 k-points, bands at 6 k-points, spin-polarised): 85 s on 16 vCPUs (Intel Xeon).", "r²SCAN+U single point with independent-particle optics (22 atoms, 196 k-points, 98-point k-mesh for the optics, 176 bands, k·p interpolation between the k-points, spin-polarised): 71 s on 16 vCPUs (Intel Xeon).", "r²SCAN+U single point with independent-particle optics (22 atoms, 196 k-points, 1 k-point for the optics, 57 empty bands, spin-polarised): 2.4 min on 16 vCPUs (Intel Xeon).", "Together these used 80 vCPU-minutes."]}}